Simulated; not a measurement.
{"formula": "ScCu6Al6", "space_group": "Immm", "property": "relaxed structure and formation energy", "method": {"name": "r²SCAN", "program": "dft", "known_error": "On alloys and other crystals with few anions or none in our tests, it missed measured formation enthalpies by 0.05 eV per atom and volumes by 1.5% on average. Its competing phases and elements may have used any of our builds. Put on one zero, their energies agreed within 0.13 meV per atom in nine of ten, but about one magnetic run in fifty ended in another state."}, "notes": ["A learned potential took the relaxation's first steps, and DFT finished it. No distortion of lower symmetry was looked for, except any that an order of spins or orbitals brings, so the crystal may be unstable against one.", "The hull is built from a list of measured and predicted phases of these elements, in the same method. Most of those were relaxed by a learned potential and then loosely by DFT, which in a few left the potential's cell as it was.", "In our tests the cohesive energies of 22 transition metals missed by 0.4 eV per atom on average, and a compound carries its elements' errors in proportion.", "The states at the Fermi level are averaged over about 0.1 eV.", "A label such as Cu1 counts that element's sites, in the structure's order.", "The formation energy is relative to hcp Sc (ferromagnetic in r²SCAN, unlike the real metal; the moments lower that metal by about 40 meV per Sc atom), fcc Cu and fcc Al.", "Our list of phases has no other structure of this formula, so none was compared."], "values": {"formation_energy_eV_per_atom": -0.371, "energy_above_hull_meV_per_atom": 0, "cohesive_energy_eV_per_atom": 4.14, "band_gap_eV": 0.0, "states_at_fermi_level_per_eV_per_atom": 0.24, "unenhanced_sommerfeld_coefficient_mJ_per_K2_per_mol_of_atoms": 0.57, "density_g_per_cm3": 5.43, "volume_Å3_per_atom": 13.84, "magnetic_order": "none", "dimensions_of_bonding": 3, "is_polar": false, "nearest_neighbours_Å": {"Cu–Cu": 2.48, "Cu–Al": 2.5, "Sc–Al": 2.9}, "neighbours": {"Sc": "8 Al (2 at 2.90, 2 at 2.96 and 4 at 2.98 Å) and 12 Cu (4 at 3.16 and 8 at 3.26 Å)", "Cu1": "4 Cu at 2.48 Å, 6 Al (2 at 2.56, 2 at 2.62 and 2 at 2.66 Å) and 2 Sc at 3.16 Å [distorted icosahedron]", "Cu2": "4 Cu (2 at 2.48 and 2 at 2.49 Å), 6 Al (2 at 2.50, 2 at 2.58 and 2 at 2.60 Å) and 2 Sc at 3.26 Å [icosahedron]", "Al1": "6 Cu (4 at 2.60 and 2 at 2.66 Å), 7 Al (1 at 2.65, 2 at 2.95 and 4 at 3.11 Å) and 1 Sc at 2.90 Å", "Al2": "6 Cu (4 at 2.58 and 2 at 2.62 Å), 7 Al (1 at 2.65, 2 at 2.81 and 4 at 3.11 Å) and 1 Sc at 2.96 Å", "Al3": "6 Cu (4 at 2.50 and 2 at 2.56 Å), 4 Al (2 at 2.81 and 2 at 2.95 Å) and 2 Sc at 2.98 Å"}, "lowest_mixture_of_other_formulas": [{"formula": "ScCu6Al5", "space_group": "Fddd", "share_of_atoms": 0.615, "formation_energy_eV_per_atom": -0.361, "structure_is_by_analogy": true}, {"formula": "ScCu5Al7", "space_group": "Imm2", "share_of_atoms": 0.333, "formation_energy_eV_per_atom": -0.349, "structure_is_by_analogy": true}, {"formula": "CuAl", "space_group": "C2/m", "share_of_atoms": 0.051, "formation_energy_eV_per_atom": -0.238, "structure_is_from": "the Materials Project"}], "energy_above_that_mixture_meV_per_atom": -20}, "structure": {"cell": {"a": 4.97, "b": 8.445, "c": 8.576}, "sites": [["Sc", "2a", 0, 0, 0], ["Cu", "4h", 0, 0.2684, 0.5], ["Cu", "8k", 0.25, 0.25, 0.25], ["Al", "4g", 0, 0.3433, 0], ["Al", "4i", 0, 0, 0.3457], ["Al", "4j", 0.5, 0, 0.1926]], "relaxed_in": "r²SCAN", "before_relaxation": {"source": "a calculated one from the Alexandria database", "space_group": "Immm", "cell": {"a": 5.073, "b": 8.492, "c": 8.608}, "sites": [["Sc", "2a", 0, 0, 0], ["Cu", "4h", 0, 0.2671, 0.5], ["Cu", "8k", 0.25, 0.25, 0.25], ["Al", "4g", 0, 0.3438, 0], ["Al", "4i", 0, 0, 0.3449], ["Al", "4j", 0.5, 0, 0.1913]]}}, "notes_on_the_results": {"notes": ["The relaxed crystal is itself among the listed phases, one built by analogy with a form of LuCu₆Al₆.", "No lower state came from starting with parallel or opposed spins."]}, "run_times": {"relaxation_and_ground_state": ["The learned potential PET-MAD, first guess at the structure, which DFT may not use (13 atoms): 14 s on 4 vCPUs (AMD EPYC).", "r²SCAN single point, 6 runs (13 atoms): from 10 s (180 k-points, light settings) to 21 s (180 k-points, spin-polarised, light settings) on 4 vCPUs (AMD EPYC), summing to 98 s.", "r²SCAN single point, 4 runs: from 10 s (13 atoms, 500 k-points) to 16 s (26 atoms, 96 k-points, spin-polarised, light settings) on 16 vCPUs (AMD EPYC), summing to 52 s.", "r²SCAN relaxation, 2 runs (13 atoms, 4 steps): 9 s (256 k-points) and 13 s (500 k-points) on 16 vCPUs (AMD EPYC).", "r²SCAN single point with band energies (13 atoms, 256 k-points, bands at 228 k-points): 12 s on 16 vCPUs (AMD EPYC).", "Together these used 30 vCPU-minutes."]}}